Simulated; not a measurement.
{"formula": "CaAg2Ge2", "space_group": "I4/mmm", "property": "phonon spectrum", "method": {"name": "harmonic phonons by finite displacements in r²SCAN", "program": "The DFT code for the forces and phonopy 4.13 for the interpolation, with our own scripts for the force constants and sums", "known_error": "In our tests on crystals that r²SCAN makes metals without moments, the entropy at 298 K was typically 2% from the measured one and at worst 13% too low (13 crystals), the highest optical frequency at Γ, without any longitudinal shift, typically 4% and at worst 14% (14), and the zone's boundary wasn't tested."}, "notes": ["The force constants are from frozen waves at 10 distinct wavevectors, on a superlattice that is at least 12 Å across.", "The electrons are smeared by 0.15 eV, which weakens any anomaly that comes from the Fermi surface.", "The sums over the modes are given whether or not the crystal survives to each temperature, and leave out anharmonicity, thermal expansion and the electrons' part.", "The k-points can move a metal's low modes far: in our tests a denser mesh raised one by half in one metal, and made a large imaginary one real in another.", "An instability that the Fermi surface causes between the calculated wavevectors could be missed, as could a weak one to a uniform strain.", "The Debye temperature is that of a Debye spectrum with the same mean frequency, and can lie far from the usual one, which rests on the sound waves.", "The dispersion's lines are in the reciprocal axes of the conventional cell, and run from Γ up to the wave that doubles the primitive cell. A point with * is interpolated, which is least sure for the lowest branches, and can make a real mode imaginary.", "Wavevectors q are in the reciprocal axes of the conventional cell."], "structure": {"cell": {"a": 4.323, "c": 10.895}, "sites": [["Ca", "2a", 0, 0, 0], ["Ag", "4d", 0, 0.5, 0.25], ["Ge", "4e", 0, 0, 0.3901]], "relaxed_in": "r²SCAN", "starting_structure": "a measured one from the Crystallography Open Database"}, "values": {"has_imaginary_modes": false, "highest_frequency_cm-1": 264, "optical_frequencies_at_gamma_cm-1": [65, 65, 81, 127, 127, 135, 156, 168, 168, 170, 170, 260], "frequencies_at_zone_boundary_cm-1": {"q = (0, 0, 1)": [50, 50, 64, 64, 91, 95, 128, 128, 128, 146, 157, 157, 183, 183, 258], "q = (1/2, 0, 1/2)": [55, 58, 58, 74, 86, 96, 124, 135, 150, 155, 159, 159, 163, 168, 257], "q = (1/2, 1/2, 0)": [60, 65, 69, 86, 90, 115, 124, 131, 131, 152, 162, 168, 170, 180, 264]}, "dispersion_cm-1": {"(ζ, 0, 0)": {"ζ = 0": [0, 0, 0, 65, 65, 81, 127, 127, 135, 156, 168, 168, 170, 170, 260], "ζ = 1/4*": [37, 40, 60, 66, 76, 85, 124, 130, 133, 156, 162, 165, 167, 172, 261], "ζ = 1/2": [57, 57, 58, 72, 84, 100, 122, 136, 150, 155, 157, 159, 163, 169, 259], "ζ = 3/4*": [53, 54, 65, 71, 90, 97, 129, 130, 134, 150, 156, 157, 175, 177, 259], "ζ = 1": [50, 50, 64, 64, 91, 95, 128, 128, 128, 146, 157, 157, 183, 183, 258]}, "(ζ, ζ, 0)": {"ζ = 0": [0, 0, 0, 65, 65, 81, 127, 127, 135, 156, 168, 168, 170, 170, 260], "ζ = 1/8*": [30, 31, 52, 67, 67, 81, 128, 129, 131, 156, 162, 166, 170, 173, 261], "ζ = 1/4": [51, 51, 70, 75, 83, 86, 123, 129, 142, 151, 157, 158, 175, 176, 263], "ζ = 3/8*": [58, 61, 71, 85, 86, 105, 127, 130, 133, 153, 159, 163, 173, 178, 264], "ζ = 1/2": [60, 65, 69, 86, 90, 115, 124, 131, 131, 152, 162, 168, 170, 180, 264]}, "(0, 0, ζ)": {"ζ = 0": [0, 0, 0, 65, 65, 81, 127, 127, 135, 156, 168, 168, 170, 170, 260], "ζ = 1/4*": [17, 17, 33, 65, 65, 84, 127, 127, 135, 154, 162, 162, 175, 175, 261], "ζ = 1/2": [33, 33, 63, 65, 65, 88, 127, 127, 135, 150, 157, 157, 179, 179, 262], "ζ = 3/4*": [45, 45, 64, 64, 85, 90, 128, 128, 132, 147, 156, 156, 181, 181, 260], "ζ = 1": [50, 50, 64, 64, 91, 95, 128, 128, 128, 146, 157, 157, 183, 183, 258]}}, "density_of_states": {"bin_width_cm-1": 20, "percent_of_modes": [0, 1, 10, 15, 12, 2, 17, 18, 18, 0, 0, 0, 3, 3]}, "mean_frequency_cm-1": 127, "mean_frequency_by_element_cm-1": {"Ca": 139, "Ag": 94, "Ge": 153}, "debye_temperature_of_the_mean_frequency_K": 243, "widest_gap_cm-1": 74, "branch_groups": [{"branches": 14, "range_cm-1": [0, 183], "kinetic_energy_percent": {"Ag": 43, "Ge": 36, "Ca": 21}}, {"branches": 1, "range_cm-1": [257, 264], "kinetic_energy_percent": {"Ge": 97}}], "zero_point_energy_meV_per_atom": 23.6, "vibrational_free_energy_meV_per_atom": {"50 K": 23, "100 K": 17, "200 K": -8, "298 K": -44, "600 K": -200, "1000 K": -466}, "vibrational_entropy_J_per_K_mol_atoms": {"50 K": 5.8, "100 K": 16.1, "200 K": 30.8, "298 K": 40.2, "600 K": 57.4, "1000 K": 70.0}, "isochoric_heat_capacity_J_per_K_mol_atoms": {"50 K": 10.5, "100 K": 18.8, "200 K": 23.0, "298 K": 24.1, "600 K": 24.7, "1000 K": 24.9}, "isochoric_specific_heat_at_298_K_J_per_g_K": 0.3, "mean_on_site_force_constant_N_per_m": {"Ca": 47, "Ag": 66, "Ge": 117}, "rms_displacement_along_one_axis_at_298_K_Å": {"Ca": 0.109, "Ag": 0.112, "Ge": 0.099}, "rms_displacement_along_one_axis_at_0_K_Å": {"Ca": 0.056, "Ag": 0.044, "Ge": 0.044}, "rms_displacement_by_axis_at_298_K_Å": {"Ca": {"c": 0.115, "perpendicular to c": 0.106}, "Ag": {"c": 0.117, "perpendicular to c": 0.109}, "Ge": {"c": 0.091, "perpendicular to c": 0.103}}}, "ground_state": {"method": "r²SCAN", "program": "dft", "energy_above_hull_meV_per_atom": 14, "magnetic_order": "none"}, "notes_on_the_results": {"notes": ["The zone's boundary is listed only where a wave doubles the cell. The softest mode there has 75% of its kinetic energy on Ag and 25% on Ge, and moves the atoms mostly perpendicular to c. Ag moves furthest."]}, "run_times": {"this_property": ["r²SCAN single point (5 atoms, 1,024 k-points): 19 s on 4 vCPUs (AMD EPYC).", "r²SCAN single point, 35 runs: from 16 s (5 atoms, 1,024 k-points) to 2.2 min (20 atoms, 256 k-points) on 16 vCPUs (AMD EPYC), summing to 39 min.", "phonopy, phonon spectrum and thermal properties from given force constants (5 atoms): 2 s on 4 vCPUs (AMD EPYC).", "phonopy, phonon density of states from given force constants (5 atoms): 1 s on 4 vCPUs (AMD EPYC).", "phonopy, phonon dispersion from given force constants (5 atoms): 1 s on 4 vCPUs (AMD EPYC).", "Together these used 10 vCPU-hours."]}}